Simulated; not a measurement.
{"formula": "TiV2Cr2", "space_group": "Cmcm", "property": "magnetic ground state among collinear orders", "method": {"name": "r²SCAN", "program": "dft", "known_error": "On metals of V to Ni other than oxides and halides in our tests, it told rightly whether a magnet has a net moment or is an antiferromagnet in 82 of 96, made strong magnets' net moments 14% too large on average, and gave moments to 13 of 22 that have no magnetic order. Its competing phases and elements may have used any of our builds. Put on one zero, their energies agreed within 0.13 meV per atom in nine of ten, but about one magnetic run in fifty ended in another state."}, "notes": ["The moments are spins alone, and a site's is that within a sphere whose radius is about 0.4 of its atom's shortest bond.", "A label such as V1 counts that element's sites, in the structure's order.", "r²SCAN puts the magnetic metals Cr, Fe and Co too low in energy beside many of their compounds, so one that has been made can seem unstable, most of all where that element is among its competing phases.", "Plain r²SCAN's moments in the antiferromagnetic metals that we tested were about right where the measured ones are large, but 1 to 2 μB too high where those are about 2 μB or less. Plain r²SCAN also gives moments, small or large, to many metals that have no magnetic order."], "caution": "Some of these results are doubtful; see the notes after them.", "structure": {"cell": {"a": 3.02, "b": 21.211, "c": 4.299}, "sites": [["Ti", "4c", 0, 0.1491, 0.25], ["V", "4c", 0, 0.7577, 0.25], ["V", "4c", 0, 0.9493, 0.25], ["Cr", "4c", 0, 0.352, 0.25], ["Cr", "4c", 0, 0.5463, 0.25]], "relaxed_in": "r²SCAN", "starting_structure": "a calculated one from the Alexandria database"}, "values": {"magnetic_order": "antiferromagnetic", "kind_of_order_is_decided_in_this_method": true, "net_moment_μB_per_formula_unit": 0.0, "site_moments_μB": {"Ti": [0.09, -0.09], "V1": [1.14, -1.14], "V2": [1.33, -1.33], "Cr1": [1.64, -1.64], "Cr2": [2.1, -2.1]}, "list_of_orders": [{"order": "the ground state's order (spins opposed in all of the Cr1–V1 pairs at 2.52 Å, all of the Cr1–V2 pairs at 2.54 Å, all of the Cr2–V2 pairs at 2.56 Å, all at 2.61 Å, all of the V1–V1 pairs at 2.63 Å and none of the Cr2–V1 pairs at 4.50 Å)", "energy_meV_per_magnetic_atom": -3.1}, {"order": "Cr opposed to V (spins opposed in all of the Cr1–V1 pairs at 2.52 Å, all of the Cr1–V2 pairs at 2.54 Å, all of the Cr2–V2 pairs at 2.56 Å, all at 2.61 Å, none of the V1–V1 pairs at 2.63 Å and all of the Cr2–V1 pairs at 4.50 Å)", "energy_meV_per_magnetic_atom": 0}, {"order": "spins opposed in all of the Cr1–V1 pairs at 2.52 Å, all of the Cr1–V2 pairs at 2.54 Å, all of the Cr2–V2 pairs at 2.56 Å, half at 2.61 Å, half of the V1–V1 pairs at 2.63 Å and none of the Cr2–V1 pairs at 4.50 Å (0.9 μB on V)", "energy_meV_per_magnetic_atom": 40}]}, "ground_state": {"method": "r²SCAN", "program": "dft", "energy_above_hull_meV_per_atom": 65}, "notes_on_the_results": {"notes": ["By their coarse meshes of k-points, the list's energies can be several meV off.", "Spins are opposed in all of the Cr1–V1 pairs at 2.51 Å and in all of the Cr2–V2 pairs at 2.55 Å. The spins form alternating (100) layers, 1.5 Å apart.", "This is the lowest state found from 69 collinear starts. The list's distances and energies, per V or Cr atom, are from rougher runs with fewer k-points, on the structure relaxed from parallel spins. With the two compared states relaxed and with the full k-points, this state lies 4.2 meV per V or Cr atom below the state that parallel spins led to. Some spins of a parallel start turned over by themselves, so there is no relaxed parallel state to compare with. The list leaves out further states, from +46 up."]}}